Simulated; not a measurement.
{"formula": "K3NaPa2Se6", "space_group": "C2/m", "property": "relaxed structure and formation energy", "method": {"name": "r²SCAN+rVV10", "program": "dft", "known_error": "On compounds of Pa to Cm in our tests, with or without rVV10, it missed over 50 measured formation enthalpies by 0.07 to 0.08 eV per atom and 147 volumes by 2.2% on average. Its competing phases and elements may have used any of our builds. Put on one zero, their energies agreed within 0.13 meV per atom in nine of ten, but about one magnetic run in fifty ended in another state."}, "notes": ["A learned potential took the relaxation's first steps, and DFT finished it. No distortion of lower symmetry was looked for, except any that an order of spins or orbitals brings, so the crystal may be unstable against one.", "The values with spin–orbit coupling rest on a further run, with no atom moved and the spins started along c. All the others leave it out. With Pa to Cm we haven't tested the coupling's effect on the formation energy against measurement, and it can differ much between functionals and between programs.", "The hull is built from a list of measured and predicted phases of these elements, in the same method. Most of those were relaxed by a learned potential and then loosely by DFT, which in a few left the potential's cell as it was.", "In our tests the cohesive energies of Th to Cm missed by up to 1 eV per atom.", "A label such as K1 counts that element's sites, in the structure's order.", "The formation energy is relative to bcc K, bcc Na, tetragonal Pa and trigonal Se.", "Our list of phases has no other structure of this formula, so none was compared.", "Few compounds of Pa have been made, so a missing competing phase is likelier than usual.", "A partly filled 5f shell has several states in r²SCAN, and a calculation can end in one that is up to 0.1 eV per atom above the lowest, with another gap and another ranking of the magnetic orders.", "The moments on protactinium are the spins alone, without the orbital moment, which opposes the spin and is usually as large or larger. The real moments on protactinium, and their order, may be quite different, or they may vanish.", "Protactinium has no stable isotope, so this crystal is radioactive.", "Its gap is called direct or indirect in the zone of the magnetic cell, which is twice as large as the crystal's primitive cell and folds its bands. r²SCAN puts the filled 5f levels of protactinium too high and the empty ones too low, so the real gap may be much wider than r²SCAN's.", "With spin–orbit coupling a gap in r²SCAN+rVV10 is usually too narrow, so it needn't be nearer the real one than the gap without.", "r²SCAN+rVV10 can choose the wrong magnetic order, or give one to a crystal that really has none."], "caution": "Some of these results are doubtful; see the notes after them.", "values": {"formation_energy_eV_per_atom": -1.608, "energy_above_hull_meV_per_atom": 34, "cohesive_energy_eV_per_atom": 4.43, "band_gap_eV": 0.72, "gap_is_direct": true, "least_direct_gap_eV": 0.72, "density_g_per_cm3": 4.97, "volume_Å3_per_atom": 29.99, "magnetic_order": "antiferromagnetic", "kind_of_order_is_decided_in_this_method": true, "net_moment_μB_per_formula_unit": 0.0, "formation_energy_with_spin_orbit_eV_per_atom": -1.606, "band_gap_with_spin_orbit_eV": 0.56, "dimensions_of_bonding": 3, "is_polar": false, "nearest_neighbours_Å": {"Pa–Se": 2.71, "Na–Se": 3.03, "K–Se": 3.23}, "neighbours": {"K1": "6 Se (4 at 3.23 and 2 at 3.34 Å) [KSe₆ octahedron, angles 78 to 102°]", "K2": "6 Se at 3.24 to 3.39 Å [KSe₆ octahedron, angles 77 to 101°]", "Na": "6 Se (4 at 3.03 and 2 at 3.14 Å) [NaSe₆ octahedron, angles 83 to 97°]", "Pa": "6 Se at 2.71 to 2.99 Å [PaSe₆ octahedron, uneven bonds, angles 82 to 97°]", "Se1": "2 Pa at 2.87 Å, 1 Na at 3.14 Å and 3 K (1 at 3.28 and 2 at 3.31 Å)", "Se2": "3 Pa (2 at 2.96 and 1 at 2.99 Å) and 3 K (1 at 3.34 and 2 at 3.39 Å)", "Se3": "1 Pa at 2.71 Å, 2 Na at 3.03 Å and 3 K (2 at 3.23 and 1 at 3.24 Å)"}, "lowest_mixture_of_other_formulas": [{"formula": "K2PaSe3", "space_group": "C2/m", "share_of_atoms": 0.75, "formation_energy_eV_per_atom": -1.662, "structure_is_from": "Alexandria"}, {"formula": "Na2PaSe3", "space_group": "C2/m", "share_of_atoms": 0.25, "formation_energy_eV_per_atom": -1.581, "structure_is_from": "OQMD"}], "energy_above_that_mixture_meV_per_atom": 34}, "structure": {"cell": {"a": 19.464, "b": 4.292, "c": 9.013, "beta": 107.08}, "sites": [["K", "2a", 0, 0, 0], ["K", "4i", 0.343, 0, 0.6698], ["Na", "2c", 0, 0, 0.5], ["Pa", "4i", 0.3383, 0, 0.1777], ["Se", "4i", 0.1687, 0, 0.616], ["Se", "4i", 0.1776, 0, 0.0557], ["Se", "4i", 0.4836, 0, 0.2549]], "relaxed_in": "r²SCAN+rVV10", "before_relaxation": {"source": "a calculated one from the Alexandria database", "space_group": "C2/m", "cell": {"a": 19.669, "b": 4.255, "c": 9.211, "beta": 107.58}, "sites": [["K", "2a", 0, 0, 0], ["K", "4i", 0.3431, 0, 0.6659], ["Na", "2c", 0, 0, 0.5], ["Pa", "4i", 0.3354, 0, 0.171], ["Se", "4i", 0.1698, 0, 0.6229], ["Se", "4i", 0.178, 0, 0.0555], ["Se", "4i", 0.4805, 0, 0.2524]]}}, "notes_on_the_results": {"notes": ["Through its 6 Se, Na shares edges with 2 Na and 4 Pa. Through its 6 Se, Pa shares edges with 2 Na and 4 Pa. That count leaves out K.", "Spin–orbit coupling changes the gap by at most a third, and on average narrows the direct gaps by under a third of the least one, so the bands are taken not to be inverted by it. Its band edges weren't searched for again with spin–orbit coupling, so its gap with that may be too wide."]}, "run_times": {"relaxation_and_ground_state": ["The learned potential PET-MAD, first guess at the structure, which DFT may not use (12 atoms): 12 s on 4 vCPUs (AMD EPYC).", "r²SCAN+rVV10 single point (12 atoms, 24 k-points, spin-polarised): 17 s on 4 vCPUs (AMD EPYC).", "r²SCAN+rVV10 single point, 17 runs: from 12 s (12 atoms, 160 k-points, light settings) to 1.9 min (24 atoms, 60 k-points, spin-polarised) on 16 vCPUs, summing to 13 min.", "r²SCAN+rVV10 relaxation, 2 runs (spin-polarised, 6 steps): 74 s (12 atoms, 108 k-points) and 2.2 min (24 atoms, 36 k-points) on 16 vCPUs (Intel Xeon).", "r²SCAN+rVV10 single point with band energies, 3 runs (24 atoms, spin-polarised): from 52 s (18 k-points, bands at 14 k-points) to 3.5 min (60 k-points, bands at 29 k-points) on 16 vCPUs (Intel Xeon), summing to 6.7 min.", "r²SCAN+rVV10+SOC single point with band energies (24 atoms, 18 k-points, bands at 14 k-points): 2.5 min on 16 vCPUs (Intel Xeon).", "Together these used 6.8 vCPU-hours."]}}